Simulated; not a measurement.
{"formula": "KTlBaCl6", "space_group": "P-31c", "property": "relaxed structure and formation energy", "method": {"name": "r²SCAN+rVV10", "program": "dft"}, "notes": ["A learned potential took the relaxation's first steps, and DFT finished it. No distortion of lower symmetry was looked for, except any that an order of spins or orbitals brings, so the crystal may be unstable against one.", "The values with spin–orbit coupling rest on a further run, with no atom moved. All the others leave it out.", "The hull is built from a list of measured and predicted phases of these elements, in the same method. Most of those were relaxed by a learned potential and then loosely by DFT, which in a few left the potential's cell as it was.", "Without spin–orbit coupling, which lowers free atoms of Tl, Pb, Bi and Po, the cohesive energy is too high.", "The formation energy is relative to bcc K, hcp Tl, bcc Ba and Cl₂ molecules.", "Our list of phases has no other structure of this formula, so none was compared.", "The gap of a halide in r²SCAN+rVV10 is typically 25 to 35% too narrow, by our tests."], "structure": {"cell": {"a": 7.509, "c": 11.942}, "sites": [["K", "2b", 0, 0, 0], ["Tl", "2c", "1/3", "2/3", 0.25], ["Ba", "2d", "2/3", "1/3", 0.25], ["Cl", "12i", 0.0477, 0.3827, 0.1254]], "relaxed_in": "r²SCAN+rVV10", "before_relaxation": {"source": "a calculated one from the Alexandria database", "space_group": "P-31c", "cell": {"a": 7.598, "c": 12.776}, "sites": [["K", "2b", 0, 0, 0], ["Tl", "2c", "1/3", "2/3", 0.25], ["Ba", "2d", "2/3", "1/3", 0.25], ["Cl", "12i", 0.0459, 0.3834, 0.1313]]}}, "values": {"formation_energy_eV_per_atom": -1.891, "energy_above_hull_meV_per_atom": 69, "cohesive_energy_eV_per_atom": 3.38, "band_gap_eV": 2.92, "gap_is_direct": true, "least_direct_gap_eV": 2.92, "density_g_per_cm3": 3.38, "volume_Å3_per_atom": 32.4, "magnetic_order": "none", "formation_energy_with_spin_orbit_eV_per_atom": -1.881, "band_gap_with_spin_orbit_eV": 2.93, "least_direct_gap_with_spin_orbit_eV": 2.93, "dimensions_of_bonding": 3, "is_polar": false, "nearest_neighbours_Å": {"Tl–Cl": 2.61, "Ba–Cl": 3.08, "K–Cl": 3.1}, "neighbours": {"K": "6 Cl at 3.10 Å [KCl₆ octahedron, angles 81 to 99°]", "Tl": "6 Cl at 2.61 Å [TlCl₆ octahedron]", "Ba": "6 Cl at 3.08 Å [BaCl₆ octahedron, angles 73 to 99°]", "Cl": "1 Tl at 2.61 Å, 1 Ba at 3.08 Å and 1 K at 3.10 Å"}, "lowest_mixture_of_other_formulas": [{"formula": "KTlCl4", "space_group": "I4_1/a", "share_of_atoms": 0.667, "formation_energy_eV_per_atom": -1.424, "structure_is_from": "the Materials Project"}, {"formula": "BaCl2", "space_group": "Pnma", "share_of_atoms": 0.333, "formation_energy_eV_per_atom": -3.03, "structure_is_from": "the Materials Project"}], "energy_above_that_mixture_meV_per_atom": 69}, "notes_on_the_results": {"notes": ["Through its 6 Cl, Tl shares edges with 3 Ba. Through its 6 Cl, Ba shares edges with 3 Tl. That count leaves out K.", "No moments survive from a start with parallel spins.", "The band gap is direct, at Γ."], "on_the_method": {"known_error": "On compounds with a large volume per atom in our tests, it missed measured formation enthalpies by 0.06 eV per atom and volumes by 1.7% on average. Its competing phases and elements may have used any of our builds. Put on one zero, their energies agreed within 0.13 meV per atom in nine of ten, but about one magnetic run in fifty ended in another state."}}, "run_times": {"relaxation_and_ground_state": ["The learned potential PET-MAD, first guess at the structure, which DFT may not use (18 atoms): 10 s on 4 vCPUs (AMD EPYC).", "r²SCAN+rVV10 single point, 2 runs (18 atoms): 7 s (12 k-points) and 18 s (18 k-points, spin-polarised) on 4 vCPUs (Intel Xeon).", "r²SCAN+rVV10 single point (18 atoms, 81 k-points): 7 s on 16 vCPUs (Intel Xeon).", "r²SCAN+rVV10 relaxation (18 atoms, 18 k-points, 6 steps): 14 s on 16 vCPUs (Intel Xeon).", "r²SCAN+rVV10 single point with band energies (18 atoms, 18 k-points, bands at 24 k-points): 13 s on 16 vCPUs (Intel Xeon).", "r²SCAN+rVV10 single point with band energies (18 atoms, 18 k-points, bands at 9 k-points): 12 s on 4 vCPUs (Intel Xeon).", "r²SCAN+rVV10+SOC single point with band energies (18 atoms, 12 k-points, bands at 9 k-points): 24 s on 16 vCPUs (Intel Xeon).", "Together these used 19 vCPU-minutes."]}}